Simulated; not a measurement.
{"formula": "BiPO4", "space_group": "P2_1/m", "property": "point defect", "of": {"defect": "Zr on Bi's site"}, "method": {"name": "HSE06 supercell at one k-point, with the atoms held where r²SCAN left them after a search in PBEsol, and corrected for its size", "program": "VASP 6.6.1, with our DFT code for the band gap and the permittivities, and pydefect 0.10.1 for the correction"}, "notes": ["Charges from +1 to −1 were calculated, in a supercell of 48 atoms whose images lie 9.5 Å apart. There, at one mean-value k-point, away from Γ, VASP relaxed twelve defect structures with PBEsol, and then, with r²SCAN, the best at each charge that the defect held. A relaxation stops, often at its first step in the second functional, once it is predicted to gain under 4 meV more in the first or 8 meV in the second, and that gain is counted. One that runs out of steps may have up to 50 meV left. The size correction (after Kumagai and Oba) uses a static permittivity of 9 to 33 by axis.", "Where Zr has a partly filled d or f shell, its levels are less sure, since its structures and spins come from semilocal functionals, and a hybrid too can misplace such a shell.", "Each charge's spin was chosen at a k-point that splits degenerate levels, and in PBEsol unless another came close there, so a higher one may be the true one. Only the nearest neighbours are listed, so longer bonds may be left out.", "The remaining notes are on the crystal's structure and ground state.", "With spin–orbit coupling a gap in r²SCAN is usually too narrow, so it needn't be nearer the real one than the gap without."], "caution": "Some of these results are doubtful; see the notes after them.", "values": {"host_band_gap_eV": 5.29, "stable_charges": [1, 0, -1], "transition_levels": [{"charges": "+1/0", "above_valence_band_eV": 3.58, "below_conduction_band_eV": 1.71}, {"charges": "0/-1", "above_valence_band_eV": 4.55, "below_conduction_band_eV": 0.73}]}, "structure": {"cell": {"a": 4.729, "b": 7.105, "c": 4.883, "beta": 96.7}, "sites": [["Bi", "2e", 0.1627, 0.25, 0.1398], ["P", "2e", 0.6933, 0.25, 0.6259], ["O", "2e", 0.3675, 0.25, 0.605], ["O", "2e", 0.7639, 0.25, 0.324], ["O", "4f", 0.1741, 0.5801, 0.2094]], "relaxed_in": "r²SCAN", "starting_structure": "a calculated one from the Materials Project"}, "ground_state": {"method": "r²SCAN", "program": "our DFT code", "energy_above_hull_meV_per_atom": 0, "magnetic_order": "none"}, "notes_on_the_results": {"notes": ["VASP then ran HSE06 on four of the defect's structures and on the perfect cell, with the atoms held. Those are the states that were stable in r²SCAN or might become so, with any other spin that lay lowest in PBEsol but that neither of the two could hold, and the hybrid hasn't tested any other charge. The valence-band top is the perfect cell's highest level, moved by r²SCAN's step from its k-point to the true top, and the gap of 5.3 eV is HSE06's by our DFT code. These values leave out spin–orbit coupling, which narrows the ground state's gap by 0.65 eV.", "As the Fermi level rises through the gap, the defect's charge goes from +1 to 0, then −1. (+1/0) lies 3.58 eV above the valence-band top and 1.71 eV below the conduction-band bottom. (0/−1) lies 4.55 eV above the valence-band top and 0.73 eV below the conduction-band bottom.", "Counting from the valence-band top, the study from r²SCAN's energies, in the same gap, has (+1/0) at 3.49 eV; (0/−1) unsettled at 4.65 eV. That study's energy at a charge of 0 isn't plain r²SCAN's, whose self-interaction tends to spread a carrier. The trapped electron's energy is taken from its orbital, as calculated in the same structure without that carrier.", "At a charge of +1, it has 7 O at 2.08 to 2.29 Å, where Bi had 6 O at 2.18 to 2.50 Å, and one O atom has moved 0.7 Å towards the defect's site. At a charge of 0, with one unpaired electron and 87% of the atoms' spin on one Bi, it has 7 O at 2.01 to 2.28 Å, where Bi had 6 O at 2.18 to 2.50 Å, and 2 O atoms have moved 1.0 to 1.2 Å towards the defect's site. At a charge of −1, it has 7 O at 1.98 to 2.27 Å, where Bi had 6 O at 2.18 to 2.50 Å, and 2 O atoms have moved 1.2 to 1.3 Å towards the defect's site.", "With self-interaction taken out, the study in r²SCAN traps an electron 1.80 eV from the conduction-band bottom, at a charge of 0. Methods can differ by half an eV or more on such a carrier, even on one structure.", "In the study in r²SCAN, the last electron at a charge of −1 is bound hardly more deeply, if at all, than one that traps itself in the perfect crystal, which gains 0.85 eV with its self-interaction avoided. So it may belong or pass to the host, and that charge may not be stable. In such a compound of Bi, HSE06's gap may be too wide as well as too narrow, and the levels' depths err with it.", "The remaining notes are on the crystal's structure and ground state.", "The crystal's relaxation moved far from the starting structure.", "Without spin–orbit coupling, a wide gap in r²SCAN of an oxide of Bi is typically within about 10% of the measured edge of absorption."], "on_the_method": {"known_error": "Twenty donors' levels were 0.13 eV from measured ones on average, but the eight deeper than 0.1 eV were 0.3 off and the worst 1.2."}}, "run_times": {"this_property": ["Our DFT code, r²SCAN single point (12 atoms, 60 k-points): 10 s on 4 vCPUs (Intel Xeon).", "Our DFT code, HSE06 single point with band energies (12 atoms, 45 k-points, bands at 8 k-points): 61 s on 16 vCPUs (AMD EPYC).", "Our DFT code, r²SCAN single point with band energies (12 atoms, 108 k-points, bands at 4 k-points): 9 s on 4 vCPUs (AMD EPYC).", "Our DFT code, r²SCAN DFPT Γ-point phonons, permittivity and Born charges with their ground state (12 atoms, 60 k-points, further k-points of its own for the field's response): 26 s on 16 vCPUs (AMD EPYC).", "pydefect, finite-size charge corrections, 21 runs: 2 to 3 s each on 4 vCPUs (AMD EPYC), summing to 46 s.", "Its runs, timed or not, include those on the perfect crystal, and the semilocal search for the defect's structures."]}}